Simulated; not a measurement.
{"formula": "Co3SnTe5", "space_group": "P2/m", "property": "Bader charges", "method": {"name": "r²SCAN, with Bader's analysis of the density", "program": "our DFT code", "known_error": "In our tests on over 100 crystals, our DFT code's and VASP's mean charges of an element differed by 0.01 e in the median, and by about 0.3 e at most, in perchlorates, where our DFT code's match a calculation with all the electrons."}, "notes": ["Sites are numbered by element in the order of the structure's list, and are given only where an element's atoms differ by 0.05 e or more.", "A Bader charge is not an oxidation state: in a salt it's usually smaller, and in an alloy it also counts how the atoms share the space.", "Our own script averages the atoms' charges, and gives any maximum of the density on a bond between two like atoms of a non-metal or metalloid to those atoms.", "Electrons between the atoms, as in an electride, count as an atom's unless the density has a maximum there.", "The values leave out spin–orbit coupling.", "The remaining notes are on the crystal's structure and ground state.", "r²SCAN can give a metal moments that are too large, or that the real one lacks, and can choose the wrong order.", "r²SCAN puts the magnetic metals Cr, Fe and Co too low in energy beside many of their compounds, so this crystal's energy above the hull may be too high."], "values": {"mean_charges_e": {"Co": 0.06, "Sn": 0.46, "Te": -0.13}, "charges_of_unlike_sites_e": {"Co1": 0.22, "Co2": 0.19, "Co3": 0.06, "Co4": -0.1, "Te1": -0.06, "Te2": -0.26, "Te3": -0.07, "Te4": -0.14, "Te5": -0.09}, "mean_basin_volumes_Å3": {"Co": 12.9, "Sn": 22.7, "Te": 26.5}}, "structure": {"cell": {"a": 6.268, "b": 3.879, "c": 15.941, "beta": 90.81}, "sites": [["Co", "1a", 0, 0, 0], ["Co", "1h", 0.5, 0.5, 0.5], ["Co", "2m", 0.0084, 0, 0.6648], ["Co", "2n", 0.4953, 0.5, 0.838], ["Sn", "2m", 0.3555, 0, 0.2575], ["Te", "2m", 0.3639, 0, 0.9257], ["Te", "2m", 0.3703, 0, 0.5938], ["Te", "2n", 0.1365, 0.5, 0.424], ["Te", "2n", 0.1421, 0.5, 0.0962], ["Te", "2n", 0.1454, 0.5, 0.7578]], "relaxed_in": "r²SCAN", "starting_structure": "a guess, made by putting other elements into another crystal's structure, and relaxing or resizing it with learned potentials"}, "ground_state": {"method": "r²SCAN", "program": "our DFT code", "energy_above_hull_meV_per_atom": 22, "magnetic_order": "ferromagnetic"}, "run_times": {"this_property": ["Our DFT code, r²SCAN single point with Bader charges (18 atoms, 264 k-points, spin-polarised): 4.8 min on 16 vCPUs (Intel Xeon)."]}}